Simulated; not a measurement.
{"formula": "CaMo2O7", "space_group": "P2_1", "property": "dielectric response", "method": {"name": "r²SCAN perturbation theory, at 0 K", "program": "dft", "known_error": "In our tests against measurements, in r²SCAN, electronic permittivities under 5, in transition metals' compounds, were typically 10% off (4 crystals), and static ones under 20 were 4% off (85, mostly measured at room temperature)."}, "notes": ["The indices and the reflectance, at normal incidence, hold well below the gap and above the vibrations, and the polarisability is by Clausius and Mossotti's relation. A single permittivity is a mean over directions, and the single index and the reflectance follow from the mean electronic permittivity. The principal indices are listed lowest first, and the birefringence is their spread.", "Tensors have x along a and y in the plane of a and b, and a Born tensor is that of the atom at its site's listed position, with a row for each direction of the field. An element's sites are numbered in the structure's order.", "The listed frequencies are harmonic, at Γ and transverse, with each degenerate set given once. Stability away from Γ wasn't calculated.", "The static permittivity is for a cell that keeps its shape, so it leaves out any part from a piezoelectric strain.", "The remaining notes are on the crystal's structure and ground state.", "In a wide-gap oxide of Ti, V, Nb, Ta, Mo or W, the gap in r²SCAN is typically 0 to 15% below the measured edge of absorption, by our tests."], "structure": {"cell": {"a": 6.99, "b": 7.333, "c": 7.359, "beta": 100.93}, "sites": [["Ca", "2a", 0.1264, 0, 0.0391], ["Mo", "2a", 0.2429, 0.1082, 0.5648], ["Mo", "2a", 0.3541, 0.5095, 0.0878], ["O", "2a", 0.1019, 0.0457, 0.7267], ["O", "2a", 0.1699, 0.9959, 0.3533], ["O", "2a", 0.1865, 0.6843, 0.012], ["O", "2a", 0.2056, 0.3163, 0.0663], ["O", "2a", 0.2274, 0.3369, 0.5315], ["O", "2a", 0.4765, 0.9905, 0.0546], ["O", "2a", 0.4925, 0.548, 0.3247]], "relaxed_in": "r²SCAN", "starting_structure": "a calculated one from the Alexandria database"}, "values": {"static_permittivity": 5.79, "electronic_permittivity": 2.78, "ionic_permittivity": 3.01, "refractive_index": 1.67, "principal_refractive_indices": [1.628, 1.64, 1.729], "birefringence": 0.101, "reflectance_below_the_gap": 0.062, "electronic_polarisability_Å3_per_formula_unit": 16.4, "static_permittivity_tensor": [[7.08, 0, 0.69], [0, 5.01, 0], [0.69, 0, 5.27]], "electronic_permittivity_tensor": [[2.8, 0, 0.14], [0, 2.65, 0], [0.14, 0, 2.88]], "born_charges_e": [{"site": "Ca", "mean": 2.94, "tensor": [[3.01, -0.02, -0.12], [0.03, 2.64, 0.09], [-0.11, -0.16, 3.16]]}, {"site": "Mo1", "mean": 3.64, "tensor": [[3.42, -0.14, 0.17], [-0.04, 3.17, -0.08], [0.69, -0.07, 4.32]]}, {"site": "Mo2", "mean": 3.86, "tensor": [[4.24, 0.17, 0.92], [0.04, 3.59, 0.11], [0.35, 0.17, 3.77]]}, {"site": "O1", "mean": -1.47, "tensor": [[-1.59, -0.33, 0.89], [-0.34, -0.7, 0.36], [0.85, 0.49, -2.13]]}, {"site": "O2", "mean": -1.63, "tensor": [[-0.72, -0.02, 0.01], [-0.1, -0.97, -0.76], [-0.2, -0.99, -3.19]]}, {"site": "O3", "mean": -1.65, "tensor": [[-1.93, 0.92, -0.46], [1.06, -2.22, 0.38], [-0.42, 0.45, -0.81]]}, {"site": "O4", "mean": -1.58, "tensor": [[-1.68, -0.99, -0.17], [-1.07, -2.31, -0.16], [-0.22, -0.28, -0.74]]}, {"site": "O5", "mean": -0.98, "tensor": [[-0.54, 0.08, -0.04], [0, -1.93, 0.24], [-0.07, 0.38, -0.48]]}, {"site": "O6", "mean": -1.25, "tensor": [[-1.97, -0.09, 0.73], [-0.12, -0.68, 0.18], [0.92, 0.12, -1.12]]}, {"site": "O7", "mean": -1.87, "tensor": [[-2.23, -0.58, -1.91], [-0.58, -0.59, -0.51], [-1.79, -0.58, -2.78]]}], "infrared_active_frequencies_cm-1": [37, 38, 50, 52, 59, 70, 73, 76, 81, 106, 107, 107, 118, 134, 154, 182, 187, 192, 195, 197, 200, 212, 217, 234, 245, 271, 272, 284, 295, 303, 320, 322, 327, 332, 340, 343, 344, 351, 353, 380, 391, 494, 497, 770, 775, 855, 872, 882, 893, 898, 911, 934, 942, 964, 969, 998, 1006], "permittivity_that_each_adds": [0.01, 0.0, 0.1, 0.06, 0.03, 0.02, 0.11, 0.05, 0.02, 0.01, 0.15, 0.0, 0.07, 0.0, 0.07, 0.0, 0.11, 0.02, 0.53, 0.03, 0.14, 0.08, 0.08, 0.1, 0.02, 0.15, 0.01, 0.01, 0.02, 0.0, 0.01, 0.16, 0.0, 0.05, 0.0, 0.0, 0.01, 0.0, 0.01, 0.0, 0.05, 0.02, 0.0, 0.27, 0.0, 0.12, 0.0, 0.15, 0.01, 0.0, 0.04, 0.03, 0.02, 0.0, 0.0, 0.01, 0.0], "other_optical_frequencies_cm-1": [], "highest_polar_longitudinal_frequency_cm-1": 1009}, "ground_state": {"method": "r²SCAN", "program": "dft", "energy_above_hull_meV_per_atom": 98, "magnetic_order": "none"}, "notes_on_the_results": {"notes": ["Of the 3.01 that the ions add to the mean permittivity, 0.53 comes from the vibration at 195 cm⁻¹ (kinetic energy 47% Ca, 38% O and 15% Mo) and 0.27 from that at 770 cm⁻¹ (84% O and 16% Mo). The lowest vibration that adds 0.1 or more is at 73 cm⁻¹ (51% Mo and 45% O), and adds 0.11. The polar vibrations' mean frequency, weighted by what each adds and taken over inverse squares, is 135 cm⁻¹. That leaves out those under 50 cm⁻¹, which together add only 0.01.", "The lowest optical vibration's kinetic energy is 52% Mo and 48% O, and the highest one's 89% O and 11% Mo."]}, "run_times": {"this_property": ["r²SCAN DFPT Γ-point phonons, permittivity and Born charges with their ground state (20 atoms, 24 k-points, further k-points of its own for the field's response): 52 s on 16 vCPUs (AMD EPYC)."]}}